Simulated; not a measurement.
{"formula": "LiUVO6", "space_group": "P-1", "property": "band gap", "method": {"name": "HSE06, without phonons or spin–orbit coupling, but for the values that name the coupling", "program": "dft", "known_error": ""}, "notes": ["The change that spin–orbit coupling makes to the gap is from HSE06 made self-consistent with it.", "Coordinates of k are in the reciprocal axes of the conventional cell."], "structure": {"cell": {"a": 5.57, "b": 5.497, "c": 9.633, "alpha": 86.75, "beta": 79.38, "gamma": 84.64}, "sites": [["Li", "2i", 0.093, 0.5057, 0.2419], ["U", "1a", 0, 0, 0], ["U", "1h", 0.5, 0.5, 0.5], ["V", "2i", 0.3767, -0.0004, 0.2604], ["O", "2i", 0.1116, 0.7017, 0.064], ["O", "2i", 0.1501, 0.1537, 0.1803], ["O", "2i", 0.2127, 0.4791, 0.6215], ["O", "2i", 0.3019, 0.7187, 0.3376], ["O", "2i", 0.3606, 0.039, 0.8594], ["O", "2i", 0.4218, 0.1794, 0.388]], "relaxed_in": "r²SCAN", "starting_structure": "a guess, made by putting other elements into another crystal's structure, and relaxing or resizing it with learned potentials"}, "values": {"band_gap_eV": 4.13, "gap_type": "indirect", "valence_top_at": "zone-boundary point k = (0.5, 0.5, 0)", "conduction_bottom_at": "Γ", "least_direct_gap_eV": 4.27, "least_direct_gap_at": "Γ", "band_gap_with_spin_orbit_eV": 3.88, "least_direct_gap_with_spin_orbit_eV": 3.99}, "ground_state": {"method": "r²SCAN", "program": "dft", "energy_above_hull_meV_per_atom": 0, "band_gap_eV": 2.54, "band_gap_with_spin_orbit_eV": 2.23, "magnetic_order": "none"}, "notes_on_the_results": {"notes": ["A uranyl group also absorbs light from about 2.5 eV (Skrodzki et al., 2018, Sci. Rep. 8, 11629), by an excitation within the group, which a band gap leaves out."]}, "run_times": {"this_property": ["HSE06 single point with band energies, 2 runs (18 atoms): 70 s (18 k-points, bands at 1 k-point) and 3.4 min (36 k-points, bands at 4 k-points) on 16 vCPUs (Intel Xeon).", "HSE06+SOC single point with band energies (18 atoms, 18 k-points, bands at 1 k-point): 10 min on 16 vCPUs (Intel Xeon).", "Together these used 4.0 vCPU-hours."]}}